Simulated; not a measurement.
{"formula": "Sr2GeSe4", "space_group": "Ama2", "property": "Seebeck coefficient against doping and temperature", "of": {"carriers": "holes"}, "method": {"name": "Boltzmann equation at a constant relaxation time, on HSE06's bands with spin–orbit coupling, as our own script fitted them to its levels and r²SCAN's", "program": "The DFT code and BoltzTraP2 26.3.1", "known_error": "In our only tests with gaps over 1 eV in r²SCAN, on three oxides and TiCoSb, whose gaps reach 2.2 eV, it fell short of all 14 measured coefficients, typically by a third. Our checks add no k-points between the lines that a note describes, so a value can occasionally be off by several times what they show, above all where many bands cross near an edge, as in a supercell."}, "notes": ["Each mass is that of one parabolic band with as many holes and the same conductivity or Seebeck coefficient.", "The values without an axis are for grains of all orientations side by side.", "While one sign of carrier conducts, the coefficient depends on how the relaxation time changes with energy, and not on its length. The second set of values has scattering in proportion to the density of states, which in doped crystals missed measurements by more, nearly always falling short, and sometimes had the wrong sign.", "The highest power factor is sought among the dopings of 10¹⁷ to 10²¹ per cm³ that give the coefficient the carriers' own sign, and leave the Fermi level within 0.5 eV of the gap.", "Doping only moves the Fermi level in the static crystal's bands, which is crude at 10²¹ per cm³. Phonon drag and polarons are left out, and whether the crystal can be so doped or so heated isn't calculated.", "The remaining notes are on the crystal's structure and ground state.", "The gap in r²SCAN+rVV10 is typically 20 to 30% too narrow, by our tests."], "values": {"net_doping_per_cm3": [1e+18, 1e+19, 1e+20, 1e+21], "seebeck_coefficient_microvolt_per_K": {"300 K": [560, 366, 197, 71], "600 K": [683, 485, 292, 118], "900 K": [736, 538, 341, 154]}, "seebeck_coefficient_with_scattering_by_density_of_states_microvolt_per_K": {"300 K": [451, 258, 101, 27], "600 K": [582, 385, 198, 52], "900 K": [654, 456, 261, 86]}, "seebeck_coefficient_by_axis_microvolt_per_K": {"a": {"300 K": [600, 407, 240, 86], "600 K": [717, 519, 324, 134], "900 K": [759, 561, 363, 169]}, "b": {"300 K": [531, 337, 167, 51], "600 K": [651, 453, 262, 100], "900 K": [712, 514, 318, 137]}, "c": {"300 K": [582, 386, 211, 74], "600 K": [693, 495, 300, 120], "900 K": [740, 542, 345, 154]}}, "conductivity_over_relaxation_time_1e18_per_ohm_m_s": {"300 K": [0.021, 0.21, 1.9, 15], "600 K": [0.016, 0.16, 1.5, 12], "900 K": [0.012, 0.12, 1.1, 9.4]}, "conductivity_over_relaxation_time_by_axis_1e18_per_ohm_m_s": {"a": {"300 K": [0.011, 0.11, 1.2, 14], "600 K": [0.012, 0.12, 1.2, 11], "900 K": [0.01, 0.1, 0.99, 9.0]}, "b": {"300 K": [0.031, 0.31, 2.6, 14], "600 K": [0.018, 0.18, 1.7, 11], "900 K": [0.012, 0.12, 1.1, 8.5]}, "c": {"300 K": [0.02, 0.2, 2.0, 18], "600 K": [0.017, 0.17, 1.7, 14], "900 K": [0.013, 0.13, 1.3, 11]}}, "fermi_level_below_the_valence_band_top_eV": {"300 K": [-0.09, -0.03, 0.04, 0.16], "600 K": [-0.27, -0.15, -0.02, 0.13], "900 K": [-0.48, -0.3, -0.12, 0.09]}, "conductivity_mass_in_electron_masses": {"300 K": [1.3, 1.4, 1.5, 1.8], "600 K": [1.8, 1.8, 1.9, 2.3], "900 K": [2.4, 2.4, 2.5, 3.0]}, "seebeck_mass_in_electron_masses": {"300 K": [1.7, 1.7, 2.0, 2.4], "600 K": [2.2, 2.2, 2.2, 2.2], "900 K": [2.2, 2.2, 2.2, 2.1]}, "highest_power_factor_over_relaxation_time_1e10_W_per_m_K2_s": {"300 K": 9.9, "600 K": 19, "900 K": 23}, "doping_at_that_power_factor_per_cm3": {"300 K": 4e+20, "600 K": 5e+20, "900 K": 7e+20}, "seebeck_coefficient_at_that_power_factor_microvolt_per_K": {"300 K": 116, "600 K": 165, "900 K": 184}, "gap_of_these_bands_eV": 2.59}, "structure": {"cell": {"a": 10.277, "b": 10.537, "c": 7.426}, "sites": [["Sr", "4a", 0, 0, 0], ["Sr", "4b", 0.25, 0.1921, 0.4456], ["Ge", "4b", 0.25, 0.2749, 0.9635], ["Se", "4b", 0.25, 0.0763, 0.8119], ["Se", "4b", 0.25, 0.4312, 0.7342], ["Se", "8c", 0.0605, 0.2828, 0.1435]], "relaxed_in": "r²SCAN+rVV10", "starting_structure": "a measured one from the Crystallography Open Database"}, "ground_state": {"method": "r²SCAN+rVV10", "program": "dft", "energy_above_hull_meV_per_atom": 0, "magnetic_order": "none"}, "notes_on_the_results": {"notes": ["The bands are r²SCAN's, corrected by a fit to HSE06's own levels at 37 k-points. Near the edges the fit misses a point that is left out of it by about 3 meV, on average.", "The bands have a gap of 2.59 eV, against a gap of 2.07 eV in r²SCAN with spin–orbit coupling.", "Within 0.3 eV of their top, the valence bands have maxima at Γ (one valley), at Γ (one valley, 0.06 eV lower), at the zone-boundary point k = (0, 1, 0) (one valley, 0.09 eV lower), at the zone-boundary point k = (0.5, 0, 0) (one valley, in one spin–orbit branch, 0.12 eV lower) and further off at other points. Here k is in the reciprocal axes of the conventional cell. Valleys with a barrier of under 15 meV between them count as one. Where the coupling parts the spins, a valley that is named for a point may lie beside it. Where two bands cross, the interpolation can make the crossing look like a valley.", "The sums count the calculated bands' states within 1.2 eV of the band edges, with BoltzTraP2's limit on the Fermi function's argument (fd._FD_XMAX) set to 60. For the second set, our script finds the mean squared velocity at each energy in bins of 0.005 meV, on up to eight randomly shifted k-meshes.", "BoltzTraP2 interpolated the bands from 295 k-points that symmetry leaves distinct, and misses further points near the edges by about 2 meV. The crystal's lattice planes lie up to 10.3 Å apart, so each k-point near a band edge was put on a line of 12 across the zone, at right angles to those planes. As a check, the sums were repeated with lines of half as many, and with a Fourier series that is smoother from one line to the next, each time with other random shifts. That changes the given tables of Seebeck coefficients and conductivities by 2% or less, with a coefficient's size taken as at least 86 μV/K and at most 500."]}, "run_times": {"this_property": ["r²SCAN single point, 2 runs (14 atoms): 21 s (32 k-points) and 46 s (96 k-points) on 4 vCPUs (Intel Xeon Platinum 8488C).", "r²SCAN single point with band energies (14 atoms, 32 k-points, bands at 54 k-points): 19 s on 16 vCPUs (AMD EPYC).", "r²SCAN single point with band energies (14 atoms, 32 k-points, bands at 8 k-points): 19 s on 4 vCPUs (AMD EPYC).", "r²SCAN+SOC single point with band energies, 5 runs (14 atoms, 32 k-points): from 26 s (bands at 7 k-points) to 76 s (bands at 45 k-points) on 16 vCPUs (AMD EPYC), summing to 4.4 min.", "Gaussian-process model of a hybrid's correction to the bands, 3 runs: 2 s each on 4 vCPUs (AMD EPYC), summing to 6 s.", "HSE06+SOC single point with band energies, 5 runs (14 atoms, 16 k-points, bands at 6 k-points, light settings): 1.9 to 2.2 min each on 32 vCPUs (AMD EPYC), summing to 10 min.", "r²SCAN+SOC single point with band energies, 3 runs (14 atoms, 32 k-points): from 2.6 min (bands at 61 k-points) to 3.5 min (bands at 62 k-points) on 16 vCPUs (Intel Xeon), summing to 8.9 min.", "BoltzTraP2, band interpolation and Boltzmann transport, 3 runs (14 atoms, 22 bands): from 19 s to 23 s (both of those: 295 irreducible k-points) on 4 vCPUs (Intel Xeon), summing to 63 s.", "BoltzTraP2, band interpolation and search for valleys (14 atoms, 22 bands, 117 irreducible k-points): 3 s on 4 vCPUs (Intel Xeon).", "Together these used 9.3 vCPU-hours."]}}